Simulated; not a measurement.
{"material": "amorphous Al₀.₉Si₀.₁N₁.₀₃ on GaN", "family": "amorphous insulators on GaN and silicon carbide", "design": {"channel": "GaN", "host": "Al", "guest": "Si", "share": 0.1, "nitrogen": 1}, "what": "band alignment of amorphous Al₀.₉Si₀.₁N₁.₀₃ on GaN(0001)", "method": "The line-up is the mean of 6 stacks in r²SCAN, and the insulator's edges are the median of 6 vibrating cells in dielectric-dependent PBE0. All were quenched with the learned potential PET-MAD. The channel's edges are HSE06's, with spin–orbit coupling. The code is our DFT code, but for the channel's lattice and spin–orbit shift and the permittivity, which are VASP's. The interfaces are abrupt, with no interlayer. A stack has a gap if r²SCAN gives it over 0.3 eV at its one k-point. The others are averaged in, and the barriers are unsound if they are the majority. VASP is version 6.6.1, in our patched build r9 for the channel, and our patched build r10 for the permittivity. Stacks and cells of the glass are tested by their structures, with limits of our own, and those that fail are left out of the means. A stack fails if no chain of bonds leads through its insulator, if it holds a molecule of N₂, or if it partly crystallised. A cell of the glass fails for either of the last two reasons, and also counts as partly crystallised if neighbouring cations' bond-order vectors q₆ overlap by over 0.5 on average. One with a bond between two anions is also run in r²SCAN on 2×2×2 k-points, and fails unless it has a gap of at least 0.5 eV there. Any that fail several tests are counted under only one. The method's own check against measurements was made without these tests. PET-MAD gives forces in two ways, as the gradient of its energy and by a quicker direct prediction, which needn't agree with it. The glass alone was quenched with the gradient. The stacks, and the glasses in the method's own check against measurements, were quenched with the direct forces. On average, the middles of the stacks' films are 98% as dense as the glass. In 1 of the 6 stacks that count, the film has a bond between two anions. The optical permittivity is from r²SCAN in VASP.", "check_against_measurements": {"summary": "Barriers for holes were compared with 18 photoemission values from three groups, mostly of simple oxides on GaN. A change of insulator within one group's values was 0.63 eV off, against 1.03 eV for predicting no change, but among the metal oxides alone it was hardly better than predicting no change. Barriers for electrons failed the same check (1.6 eV off, no better than no change), and oxynitrides, the interface's own dipole and the other properties are unchecked.", "properties": {"barrier for holes": {"bar": "missed, with an error in a change of 0.63 eV, where 0.5 was allowed and predicting no change gives 1.03", "least_change_taken_as_resolved": "0.65 eV"}}, "failed": {"barrier for electrons": "an error in a change of 1.63 eV, against a bar of 0.50 and 1.60 for predicting no change"}}, "known_limit": "Against 12 measured cases on GaN and SiC, ten of this method's conduction edges were within about 0.8 eV, as often high as low. MgO's was about 3 eV too low, and that of an oxide of Al and Ti 1.5 eV too high. So a change in the barrier for electrons between insulators was no better than predicting none.", "caveats": ["By our own rule, a cell is partly crystallised if its cations' strongest Bragg peak is over half a perfect crystal's. Glassy ones have 0.15 to 0.4 of it, and some lie between.", "The hybrid's gaps of these glasses can miss those of real films by about 2 eV either way. Silica's is 9.9 eV against a measured 8.9 (Afanas'ev and Stesmans, 2000), and MgO's barriers on GaN are 2.3 eV for holes and 0.1 for electrons, against a measured 1.2 and 2.8 (Supardan and colleagues, 2019)."], "percent_of_stacks_with_a_gap": null, "channel_gap_ev": 3.154, "values": {"electron_barrier_ev": null, "hole_barrier_ev": null, "insulator_gap_ev": 4.123, "density_g_cm3": 3.076, "optical_permittivity": 4.421}, "standard_errors_of_sampling": {"electron_barrier_ev": null, "hole_barrier_ev": null, "insulator_gap_ev": 0.16, "density_g_cm3": 0.016, "optical_permittivity": 0.028}, "tests_of_the_structures": {"stacks": {"calculated": 10, "passed": 6, "partly_crystallised": 4}, "cells_of_the_glass": {"calculated": 6, "passed": 6}}, "definitions": "The barrier for holes is the channel's valence edge less the insulator's, and that for electrons is the insulator's conduction edge less the channel's. By our own rule, the glass's valence edge passes over one filled level for every 20 anions, which in oxides usually puts it 0.2 to 0.7 eV under the highest, and with nitrogen can put it further. Its conduction edge passes over up to as many empty levels that are spread over fewer than ten atoms.", "notes_on_the_results": {"why_null": "Most of this design's stacks have no gap, so charge can cross their interfaces and pin the line-up. The mean barriers are left null, as are those of each stack with no gap. Values of percent_of_stacks_with_a_gap, electron_barrier_ev and hole_barrier_ev that aren't known to be sound are left out."}, "run_times": ["r²SCAN and HSE06 on the channel's crystal in our DFT code (4 atoms): 11 s on 16 vCPUs (Intel Xeon).", "melt and quench of the insulator on the channel with PET-MAD, 10 runs (349 atoms): 967 to 4,512 s each on 16 vCPUs (AMD EPYC, Intel Xeon).", "r²SCAN relaxation of the stack in our DFT code, 10 runs (439 atoms): 383 to 1,269 s each on 16 vCPUs (AMD EPYC, Intel Xeon).", "melt, quench and vibrations of the glass with PET-MAD, on its energy's gradient, 6 runs (132 atoms): 6,051 to 6,151 s each on 4 vCPUs (AMD EPYC).", "r²SCAN relaxation of the glass in our DFT code, 6 runs (132 atoms): 72 to 266 s each on 16 vCPUs (AMD EPYC, Intel Xeon).", "levels of the glass in our DFT code, once with HSE06 and twice with dielectric-dependent PBE0, 6 runs (132 atoms): 98 to 280 s each on 16 vCPUs (AMD EPYC, Intel Xeon)."]}